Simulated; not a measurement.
{"formula": "Cs2YPu3O12", "space_group": "C2/m", "property": "magnetic ground state among collinear orders", "method": {"name": "r²SCAN", "program": "dft", "known_error": "On compounds of Ce, Yb and the actinides in our tests, it told rightly whether a magnet has a net moment or is an antiferromagnet in 29 of 41, and gave moments to 30 of 43 that have no magnetic order."}, "notes": ["The moments are spins alone, and a site's is that within a sphere whose radius is about 0.4 of its atom's shortest bond.", "A label such as Pu2 counts that element's sites, in the structure's order.", "The values with spin–orbit coupling rest on a further run, with no atom moved and the spins started along c. All the others leave it out. A small change in an actinide's spin doesn't show that the coupling matters little.", "A partly filled 5f shell has several states in r²SCAN, and a calculation can end in one that is up to 0.1 eV per atom above the lowest, with another gap and another ranking of the magnetic orders. An order of the 5f electrons can distort a crystal far more here than it really does: in our tests it strained a cubic one by 3.5%.", "The moments on plutonium are the spins alone, without the orbital moment, which opposes the spin and is usually as large or larger. The real moments on plutonium, and their order, may be quite different, or they may vanish.", "r²SCAN puts the filled 5f levels of plutonium too high and the empty ones too low, so the real gap may be much wider than r²SCAN's, as it was by 1.5 to 2 eV in our tests of three dioxides.", "With spin–orbit coupling a gap in r²SCAN is usually too narrow, so it needn't be nearer the real one than the gap without."], "caution": "Some of these results are doubtful; see the notes after them.", "values": {"magnetic_order": "ferromagnetic", "kind_of_order_is_decided_in_this_method": false, "net_moment_μB_per_formula_unit": 5.0, "magnetisation_T": 0.17, "site_moments_μB": {"Pu2": 1.86, "Pu1": 1.19, "O2": -0.12, "O3": -0.08, "O1": -0.06, "O4": -0.11}, "with_spin_orbit": {"sizes_of_spin_moments_μB": {"Pu": {"from": 1.11, "to": 1.7}}, "net_spin_moment_μB_per_formula_unit": 4.73}, "without_it_on_the_same_k_points": {"sizes_of_spin_moments_μB": {"Pu": {"from": 1.19, "to": 1.86}}, "net_spin_moment_μB_per_formula_unit": 5.0}, "list_of_orders_from_another_structure_or_filling": [{"order": "spins opposed in none of the Pu–Pu pairs at 3.96 Å, all at 6.59 Å and none at 6.86 Å", "energy_meV_per_magnetic_atom": -0.4}, {"order": "parallel spins", "energy_meV_per_magnetic_atom": 0}, {"order": "spins opposed in 1/3 of the Pu–Pu pairs at 3.96 Å, 2/3 at 6.59 Å and 2/3 at 6.86 Å", "energy_meV_per_magnetic_atom": 3.2}, {"order": "spins opposed in 2/3 of the Pu–Pu pairs at 3.96 Å, 1/3 at 6.59 Å and 1/3 at 6.86 Å", "energy_meV_per_magnetic_atom": 4.9}]}, "structure": {"cell": {"a": 13.16, "b": 7.91, "c": 7.732, "beta": 122.88}, "sites": [["Cs", "4i", 0.3728, 0, 0.6044], ["Y", "2a", 0, 0, 0], ["Pu", "2c", 0, 0, 0.5], ["Pu", "4e", 0.25, 0.25, 0], ["O", "4i", 0.0693, 0, 0.3334], ["O", "4i", 0.3131, 0, 0.0755], ["O", "8j", 0.1178, 0.1831, 0.6792], ["O", "8j", 0.1373, 0.2044, 0.0739]], "relaxed_in": "r²SCAN", "starting_structure": "a calculated one from the Alexandria database"}, "ground_state": {"method": "r²SCAN", "program": "dft", "energy_above_hull_meV_per_atom": 78}, "notes_on_the_results": {"notes": ["By their coarse meshes of k-points, the list's energies can be several meV off.", "The runs in the list of orders had another structure, spin state or filling of the orbitals than the ground state, so their energies don't measure the coupling of its spins.", "The crystal's relaxation began in space group R-3m with 18 atoms in the primitive cell, and didn't keep that symmetry.", "The magnetic order is undecided, since an order that lay near or below parallel spins in rougher runs has no final run on this structure. The values are for the lowest that has one. The pairs that O bridges at over 140° are Pu–O–Pu at 3.95 Å (141°) and 3.98 Å (142°).", "This is the lowest state found from eight collinear starts. The list's distances and energies, per Pu, are from rougher runs with fewer k-points, on the structure to which parallel spins first relaxed. With the two compared states relaxed and with the full k-points, the best other state (spins opposed in 2/3 of the pairs at 3.96 Å, 1/3 at 6.59 Å and 1/3 at 6.86 Å) lies 22 meV per Pu higher. The list leaves out further states, from +5.2 up. In the list, the states at −0.4, 0 and +3.2 are metals.", "Parallel spins gain 89 meV per Pu by a distortion that changes the crystal's symmetry, to which an opposed order led. Much of that gain may come from another filling of the f orbitals, and not from the atoms' moves.", "Another order, which lay 0.4 meV per Pu below parallel spins in the rougher runs, has no final run on this state's structure. So their lead may be smaller."]}}